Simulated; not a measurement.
{"formula": "VBO3", "space_group": "R-3c", "property": "relaxed structure and ground state", "method": {"name": "optB88-vdW", "program": "VASP 6.6.1", "in_general": "The crystal is relaxed with density functional theory in VASP, a plane-wave PAW code, using optB88-vdW, a nonlocal van der Waals functional, with spin. DFT starts from a learned potential's guess (PET-MAD or PET-OMat) where that lies near the starting structure, and from the starting structure too where the guess goes far. A few collinear magnetic orders are tried wherever a moment survives, and the relaxation keeps the starting symmetry unless such an order lowers it. All this is at 0 K, for perfectly ordered crystals, without zero-point energy, spin–orbit coupling or a Hubbard U. VASP gives the energies, forces and stresses, and our own optimiser moves the atoms and the cell, with the stress corrected for the finite cutoff.", "caveats": ["This functional's exchange is a GGA's, which makes a magnetic insulator's gap far too narrow, or closes it. In our test rev-vdW-DF2 gave NiCl₂ 1.0 eV, where HSE06 gave 4.2.", "The ground state's runs didn't search the filling of the open d or f shell, so a state of lower energy, perhaps with a gap, may have been missed."]}, "notes": ["This functional's exchange is a GGA's, which makes a magnetic insulator's gap far too narrow, or closes it. In our test rev-vdW-DF2 gave NiCl₂ 1.0 eV, where HSE06 gave 4.2."], "values": {"volume_Å3_per_atom": 9.01, "density_g_per_cm3": 4.05, "formation_energy_eV_per_atom": -2.566, "band_gap_eV": 0.0, "magnetic_order": "ferromagnetic", "net_spin_moment_μB_per_formula_unit": 2.0, "largest_atomic_spin_moment_μB": 1.59}, "structure": {"cell": {"a": 4.632, "c": 14.539}, "sites": [["V", "6b", 0, 0, 0], ["B", "6a", 0, 0, 0.25], ["O", "18e", 0.2993, 0, 0.25]], "relaxed_in": "optB88-vdW", "starting_structure": "a measured one from the Crystallography Open Database", "before_relaxation": {"space_group": "R-3c", "cell": {"a": 4.62, "c": 14.509}, "sites": [["V", "6b", 0, 0, 0], ["B", "6a", 0, 0, 0.25], ["O", "18e", 0.3003, 0, 0.25]]}}, "measured": ["Measured at an unlisted temperature: a = 4.620 Å and c = 14.509 Å (Huppertz and Haberer, Zeitschrift für Naturforschung B 63, 713, 2008; COD 7209472). That crystal was made under high pressure. The relaxed volume is 0.7% larger. In the measured cell, the relaxed fractional coordinates put every atom within 0.01 Å of its measured place."], "notes_on_the_results": {"notes": ["Relaxed VBO₃: space group R-3c, 10 atoms in the primitive cell, 9.01 Å³ per atom, 4.05 g/cm³", "Neighbours: V has 6 O at 2.03 Å [VO₆ octahedron]. B has 3 O at 1.39 Å. O has 1 B at 1.39 Å and 2 V at 2.03 Å. The shortest V–V distance is 3.61 Å.", "Formation energy: −2.566 eV per atom, from bcc V (space group Im-3m), α-rhombohedral B (space group R-3m) and O₂ molecules.", "Magnetism: ferromagnetic, with a net moment of 2.00 μB per formula unit (μ₀M = 0.518 T). The moments within atomic spheres, whose radii are about 0.4 of each atom's shortest bond and so grow with it, are V 1.59 μB.", "This is the lowest state found from 12 collinear starts. On the structure relaxed from parallel spins, rougher runs with fewer k-points give the states these energies in meV per V, by the share of V–V pairs that are opposed: parallel, 0; 1/6 at 3.61 Å and 1/3 at 4.63 Å, +18.9; 1/3 at 3.61 Å and 2/3 at 4.63 Å, +34; half at 3.61 Å and 2/3 at 4.63 Å, +42; all at 3.61 Å and none at 4.63 Å, +84. With each relaxed and with the full k-points, the best other state of short period lies 33 meV per V higher. An order that turns over less often, as with two layers up and two down, or unevenly, as with one spin in four, lies closer to parallel spins, at +18.7 meV per V with the full k-points, but isn't counted as the best other state. The list leaves out further states, from +47 up.", "The V ions lie on a symmetry axis with their d level partly filled. Uniform strains that split it led to no clearly lower state, but no run started from a Jahn–Teller distortion that alternates from ion to ion. So optB88-vdW could have missed a gap that needs such a distortion, or an order of the orbitals or charges.", "Band gap (optB88-vdW): none, so it is a metal. The density of states at the Fermi level, averaged over about 0.1 eV, is 0.38 per eV per atom. Its spin polarisation is 100%, in favour of the majority spin. It is a half-metal: the minority spin has a gap of 3.93 eV, with the Fermi level 2.69 eV above the gap's lower edge."]}, "run_times": {"this_calculation": ["The learned potential PET-OMat, first guess at the structure, which DFT may not use (10 atoms): 8 s on 4 vCPUs (AMD EPYC).", "VASP, optB88-vdW single point, 13 runs (10 atoms): from 45 s (4×4×4 k-mesh, spin-polarised, light settings) to 3.2 min (864 k-points, spin-polarised) on 16 vCPUs, summing to 16 min.", "VASP, optB88-vdW single point, 7 runs (spin-polarised): from 79 s (20 atoms, 98 k-points, light settings) to 31 min (40 atoms, 216 k-points) on 32 vCPUs, summing to 51 min.", "The learned potential PET-OMat, finite-difference Hessian to precondition DFT's relaxation, 6 runs: from 8 s (20 atoms) to 13 s (10 atoms) on 4 vCPUs, summing to 62 s.", "VASP, optB88-vdW relaxation, 3 runs (10 atoms, spin-polarised): from 5.2 min (480 k-points, 3 steps) to 13 min (245 k-points, 5 steps) on 16 vCPUs, summing to 26 min.", "VASP, optB88-vdW relaxation, 3 runs (spin-polarised, 3 steps): from 8.0 min (20 atoms, 120 k-points) to 29 min (40 atoms, 60 k-points) on 32 vCPUs, summing to 49 min.", "VASP, optB88-vdW single point with band energies (10 atoms, 864 k-points, bands at 174 k-points, spin-polarised): 4.0 min on 16 vCPUs (AMD EPYC).", "Together these used 66 vCPU-hours."]}}